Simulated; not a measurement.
{"formula": "MoPd6Al", "space_group": "P4/mmm", "property": "Bader charges", "method": {"name": "r²SCAN, with Bader's analysis of the density", "program": "our DFT code", "known_error": "In our tests on over 100 crystals, our DFT code's and VASP's mean charges of an element differed by 0.01 e in the median, and by about 0.3 e at most, in perchlorates, where our DFT code's match a calculation with all the electrons."}, "notes": ["Sites are numbered by element in the order of the structure's list, and are given only where an element's atoms differ by 0.05 e or more.", "A Bader charge is not an oxidation state: in a salt it's usually smaller, and in an alloy it also counts how the atoms share the space.", "Our own script averages the atoms' charges, and gives any maximum of the density on a bond between two like atoms of a non-metal or metalloid to those atoms.", "Electrons between the atoms, as in an electride, count as an atom's unless the density has a maximum there.", "The remaining notes are on the crystal's structure and ground state.", "r²SCAN can give a metal moments that are too large, or that the real one lacks, and can choose the wrong order."], "values": {"mean_charges_e": {"Mo": 1.05, "Pd": -0.45, "Al": 1.63}, "charges_of_unlike_sites_e": {"Pd1": -0.32, "Pd2": -0.6, "Pd3": -0.44}, "mean_basin_volumes_Å3": {"Mo": 13.5, "Pd": 16.1, "Al": 7.9}}, "structure": {"cell": {"a": 3.888, "c": 7.79}, "sites": [["Mo", "1a", 0, 0, 0], ["Pd", "1c", 0.5, 0.5, 0], ["Pd", "1d", 0.5, 0.5, 0.5], ["Pd", "4i", 0, 0.5, 0.2491], ["Al", "1b", 0, 0, 0.5]], "relaxed_in": "r²SCAN", "starting_structure": "a calculated one from the Alexandria database"}, "ground_state": {"method": "r²SCAN", "program": "our DFT code", "energy_above_hull_meV_per_atom": 47, "magnetic_order": "antiferromagnetic"}, "run_times": {"this_property": ["Our DFT code, r²SCAN single point with Bader charges (16 atoms, 392 k-points, spin-polarised): 40 s on 16 vCPUs (AMD EPYC)."]}}